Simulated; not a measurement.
{"formula": "Mn5Rh6Al", "space_group": "Immm", "property": "electric field gradients and quadrupole couplings", "method": {"name": "r²SCAN", "program": "dft", "known_error": "In our tests on 74 crystals, none a known magnet or with a U, 83 quadrupole couplings lay typically 10% from the measured ones, but small ones can be far off, and in four salts with nearly degenerate d orbitals Fe's Mössbauer splittings were mostly 1.6 to 3 times too large."}, "notes": ["The gradients are for atoms at rest. Vzz is the tensor's principal value of largest size. A coupling is the size of eQVzz/h, for the isotope's tabulated quadrupole moment Q (Stone, IAEA, INDC(NDS)-0833, 2021). A site's number counts its element's sites in the structure's order.", "The gradients are those of the magnetic state, whose order, uneven filling of the orbitals or slight distortion can give a site a gradient or an asymmetry that the structure's symmetry forbids. Where it makes a site's atoms differ, the largest is given. An NQR line leaves out the hyperfine field of that order, which would split it.", "The remaining notes are on the crystal's structure and ground state.", "A non-collinear magnetic order, of which none was calculated, may be lower.", "r²SCAN can give a metal moments that are too large, or that the real one lacks, and can choose the wrong order.", "r²SCAN's large moments on Mn made several metals' volumes over 5% too large in our tests."], "caution": "Some of these results are doubtful; see the notes after them.", "structure": {"cell": {"a": 4.317, "b": 5.953, "c": 12.946}, "sites": [["Mn", "2a", 0, 0, 0], ["Mn", "4i", 0, 0, 0.331], ["Mn", "4j", 0.5, 0, 0.1661], ["Rh", "4h", 0, 0.242, 0.5], ["Rh", "8l", 0, 0.2536, 0.1644], ["Al", "2d", 0.5, 0, 0.5]], "relaxed_in": "r²SCAN", "starting_structure": "a calculated one from the Alexandria database"}, "values": {"sites": {"Mn1": {"Vzz_1e21_V_per_m2": -0.74, "asymmetry": 0.72, "isotope": "55Mn", "quadrupole_coupling_size_MHz": 5.87, "highest_NQR_line_MHz": 1.63}, "Mn2": {"Vzz_1e21_V_per_m2": -0.48, "asymmetry": 0.75, "isotope": "55Mn", "quadrupole_coupling_size_MHz": 3.85, "highest_NQR_line_MHz": 1.06}, "Mn3": {"Vzz_1e21_V_per_m2": -0.54, "asymmetry": 0.63, "isotope": "55Mn", "quadrupole_coupling_size_MHz": 4.3, "highest_NQR_line_MHz": 1.21}, "Rh1": {"Vzz_1e21_V_per_m2": 2.02, "asymmetry": 0.43}, "Rh2": {"Vzz_1e21_V_per_m2": 1.83, "asymmetry": 0.48}, "Al": {"Vzz_1e21_V_per_m2": -0.11, "asymmetry": 0.32, "Vzz_axis": "towards a neighbouring Rh", "isotope": "27Al", "quadrupole_coupling_size_MHz": 0.381, "highest_NQR_line_MHz": 0.112}}}, "ground_state": {"method": "r²SCAN", "program": "dft", "energy_above_hull_meV_per_atom": 1, "magnetic_order": "antiferromagnetic"}, "notes_on_the_results": {"notes": ["At Al, a coarser mesh of k-points changes the gradient by 6%.", "By Löwdin's projections, Al's p orbital along the axis of Vzz holds 0.82 electrons, and the two across it 0.82 each on average. These counts move charge from anions to cations, so they compare only between sites with like neighbours, and to about 0.03 electron. In our tests an imbalance of under 0.2 electron followed the gradient poorly.", "At Mn1, Mn2, Mn3, Rh1 and Rh2, a coarser mesh of k-points may change the gradient by up to a quarter, or by 0.04 × 10²¹ V/m² where it is small.", "The remaining notes are on the crystal's structure and ground state.", "In its magnetic order, a distortion strains the crystal by up to 0.3%, which is averaged out in the structure that is given."]}, "run_times": {"this_property": ["r²SCAN single point with electric field gradients, 2 runs (24 atoms, spin-polarised): 1.9 min (675 k-points) and 2.0 min (288 k-points) on 16 vCPUs.", "r²SCAN single point (24 atoms, 288 k-points, spin-polarised): 2.4 min on 16 vCPUs (Intel Xeon).", "Together these used 1.7 vCPU-hours."]}}